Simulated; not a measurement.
{"formula": "Ba2CaAl2Sb4", "space_group": "C2/m", "property": "band gap under pressure", "method": {"name": "r²SCAN+rVV10, from cells of slightly less and more volume with the shape and atoms relaxed, at 0 K", "program": "dft", "known_error": "In our tests of r²SCAN on nine mostly stiff crystals without moments, the gap's dE/d ln V was on average 1.0 eV from the measured one and its dE/dP 7 meV per GPa, though a soft crystal's error per GPa can be many times that."}, "notes": ["The slopes leave out spin–orbit coupling, which can change them."], "caution": "The crystal's structure or ground state is in some doubt; see the notes after the results.", "structure": {"cell": {"a": 16.791, "b": 4.419, "c": 8.254, "beta": 109.37}, "sites": [["Ba", "4i", 0.1247, 0, 0.5513], ["Ca", "2a", 0, 0, 0], ["Al", "4i", 0.3312, 0, 0.0232], ["Sb", "4i", 0.2098, 0, 0.189], ["Sb", "4i", 0.4807, 0, 0.2566]], "relaxed_in": "r²SCAN+rVV10", "starting_structure": "a calculated one from the Alexandria database"}, "values": {"gap_slope_with_pressure_meV_per_GPa": -48.5, "gap_slope_with_log_volume_eV": 1.8, "least_direct_gap_slope_with_log_volume_eV": 1.85, "hydrostatic_bulk_modulus_GPa": 37.1}, "ground_state": {"method": "r²SCAN+rVV10", "program": "dft", "energy_above_hull_meV_per_atom": 3, "band_gap_eV": 0.14, "band_gap_with_spin_orbit_eV": 0.13, "magnetic_order": "none"}, "notes_on_the_results": {"notes": ["With 1% less and more volume (steps of 0.01 in ln V), and the shape and atoms relaxed, the pressure changes by +0.38 and −0.36 GPa, which is a bulk modulus of 37.1 GPa. Each 1% of volume changes a by 0.44%, b by 0.26% and c by 0.34%, and the angles too.", "The r²SCAN+rVV10 gap changes by −19 meV when squeezed and by +17 meV when stretched, so dE/d ln V is 1.80 eV and dE/dP is −48.5 meV per GPa.", "The least direct gap changes by −19 meV when squeezed and by +18 meV when stretched, so its dE/d ln V is 1.85 eV and its dE/dP is −49.7 meV per GPa.", "The remaining notes are on the crystal's structure and ground state.", "In r²SCAN+rVV10, a gap as narrow as this crystal's is often half the real one, or less."]}, "run_times": {"this_property": ["r²SCAN+rVV10 relaxation in a fixed cell, 9 runs (9 atoms, 144 k-points): from 8 s (3 steps) to 19 s (4 steps) on 16 vCPUs (AMD EPYC), summing to 2.1 min.", "r²SCAN+rVV10 single point with band energies, 3 runs (9 atoms, 80 k-points, bands at 143 k-points): 14 s each on 16 vCPUs (AMD EPYC), summing to 42 s.", "Together these used 45 vCPU-minutes."]}}